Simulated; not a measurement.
{"material": "amorphous SiO₂/largely crystalline HfO₂ with an oxide layer of 75% W and 25% Na", "family": "dipole layers between amorphous silica and largely crystalline hafnia", "design": {"dopant": "W", "codopant": "Na", "share": 25}, "added_cations_1e14_per_cm2": {"Na": 1.81, "W": 5.44}, "method": "Learned potentials made this structure. NEP89 quenched the two films, and PET-MAD relaxed them, and then, with every mass set to 25 u, melted the middle of the stack at 5000 K, held it at 3200 K for 4.5 ps, cooled it to 1400 K in 9 ps and then to 100 K, and relaxed it. r²SCAN at 500 eV (PAW, Γ point, dipole correction) then relaxed it for up to 12 steps, towards 0.12 eV/Å. Atoms tagged 0 stayed where the potentials put them, and those tagged 2 moved as one body. The undoped stacks' and crystalline oxides' values were calculated beforehand in the DFT code, with the same PAW files. A threshold shift is the vacuum step of a blank, which is the same stack with a layer of HfO₂, less this stack's.", "check_against_measurements": "This method missed its check: for six elements, differences between mean shifts were 0.32 V off, where 0.25 was allowed and predicting no change gives 0.44. That supports a large change's direction, and not its size. The other quantities are unchecked. No measured shift was compared for Na. No measured shift was compared for W.", "limits": "There is no silicon channel, gate metal or fixed charge, and the layer was put at the interface by hand. The potentials have no explicit long-range electrostatics. PET-MAD's energies favour large dipoles more than r²SCAN's do, so it probably exaggerates differences between layers. The slab's free faces can set its gap. The melt's height is fixed by an assumed volume for each oxide, which the added thickness mostly repeats.", "note": "This is one small glass. Its step scatters from glass to glass by 0.6 to 1.2 V, depending on the layer, so only the mean of many is a prediction. A state's shares are as the DFT code divides it among the atoms, and another division would give other shares.", "zero_of_the_shifts": "The blank only adds HfO₂ to HfO₂, which should shift nothing, yet its vacuum step lies 0.26 ± 0.05 V from that of the stack with no layer, for an unknown cause. So the zero of these shifts is unsure by about that much, and those from the blank were mostly more negative than the measured ones.", "threshold_shift_of_all_cells_V": {"mean": -0.614, "standard_error": 0.08, "cells": 126, "mean_from_the_stack_with_no_layer": -0.355}, "r2SCAN": {"vacuum_step_hafnia_less_silica_eV": -2.086, "slab_gap_eV": 2.752, "highest_filled_state_shares": {"O": 0.94, "Si": 0.0, "Hf": 0.06, "W": 0.0, "Na": 0.0}, "lowest_empty_state_shares": {"O": 0.37, "Si": 0.0, "Hf": 0.07, "W": 0.56, "Na": 0.0}, "threshold_shift_V": 0.309, "largest_force_left_eV_per_angstrom": 0.076, "dopants": {"Na": {"effective_coordination_number": 4.09, "oxygen_bond_angstrom": 2.403, "share_of_its_oxygens_on_Si": 0.0, "share_of_its_oxygens_on_Hf": 0.7}, "W": {"effective_coordination_number": 4.38, "oxygen_bond_angstrom": 1.829, "share_of_its_oxygens_on_Si": 0.19, "share_of_its_oxygens_on_Hf": 0.52}}, "Si_O_Si_bridges": 46, "oxygens_on_one_Si": 5, "O_O_bonds": 0}, "structure_from_the_learned_potentials": {"cell_angstrom": [10.5, 10.5, 31.0], "elements": "O O Si O Si Si Si O O O O Si O O O O O O O Si O Si O Si O Si Si O O Si O Si O O O O O Si O O Si O Si Si O O Si O O O O Si Si O O O Si O Si O O O O O O O O Si O Si Si O O O O O Hf O O Hf Hf Hf O O Hf O O O O O Hf O O Hf Hf Hf Hf O O O O O Hf O Hf O O O Hf O O O O O O O Hf Hf Hf Hf Hf O Hf Hf O O O O O O Hf O O Hf O O O Hf O O Hf O O O O O O O W O W W O Na O O O O O O O O O O W O W O Na O W", "tags": "101011100100100101101010100100100100001110111010000001001110011101100010112121111111211222211212121111211221211222221111112121111111211112211111111111111111111111111111111", "positions_angstrom": [[2.771, 9.671, 11.669], [4.858, 1.587, 7.903], [4.948, 6.844, 9.793], [4.294, 5.002, 6.981], [9.939, 1.381, 11.151], [2.565, 0.779, 11.512], [3.095, 8.936, 13.08], [9.667, 4.363, 6.386], [8.791, 8.791, 8.529], [8.773, 1.213, 12.32], [9.619, 6.216, 8.049], [8.195, 3.984, 7.006], [4.072, 5.932, 10.816], [8.882, 0.385, 5.434], [7.023, 5.058, 6.65], [9.883, 2.9, 10.589], [2.601, 3.229, 6.17], [0.967, 1.026, 11.458], [7.294, 2.544, 10.733], [2.325, 1.642, 6.27], [1.647, 8.317, 13.606], [7.65, 1.052, 6.28], [0.624, 2.416, 13.863], [9.894, 7.629, 8.785], [6.401, 8.495, 13.297], [5.708, 5.776, 7.238], [1.197, 8.036, 6.51], [10.098, 6.512, 12.816], [0.794, 8.129, 8.107], [0.125, 5.529, 6.955], [5.709, 7.967, 10.663], [8.999, 10.402, 8.535], [2.305, 1.253, 7.874], [2.099, 5.838, 12.749], [0.942, 1.291, 5.528], [7.701, 0.554, 7.832], [5.988, 5.991, 8.826], [3.509, 1.893, 8.78], [7.018, 10.134, 11.219], [8.055, 7.617, 11.62], [3.658, 6.077, 12.371], [0.524, 9.231, 5.657], [6.781, 8.592, 11.713], [4.58, 1.107, 13.611], [9.008, 0.806, 15.254], [8.339, 3.732, 8.603], [1.033, 6.787, 13.548], [3.242, 3.494, 8.79], [4.696, 9.592, 7.346], [5.389, 7.23, 6.576], [7.774, 2.646, 6.227], [4.857, 0.524, 6.645], [4.173, 8.086, 7.254], [8.568, 5.092, 10.962], [3.883, 7.493, 8.748], [3.593, 0.827, 5.661], [8.466, 3.615, 10.222], [4.066, 0.822, 17.206], [9.215, 6.532, 11.439], [1.544, 5.079, 7.615], [6.196, 0.616, 5.747], [2.084, 4.644, 17.075], [3.405, 1.226, 10.207], [10.168, 7.212, 10.317], [0.556, 6.672, 5.889], [9.371, 0.383, 10.006], [4.531, 4.933, 13.14], [10.387, 0.167, 6.014], [2.803, 8.039, 6.393], [2.924, 4.26, 7.385], [7.211, 1.197, 11.724], [10.269, 0.291, 7.625], [5.087, 2.798, 22.294], [8.548, 1.088, 22.701], [6.12, 4.544, 23.742], [8.302, 0.834, 19.268], [1.845, 6.29, 24.719], [10.202, 6.265, 20.928], [6.942, 6.933, 16.855], [1.744, 6.092, 20.789], [0.524, 3.521, 18.008], [3.486, 7.988, 18.717], [7.337, 1.971, 16.935], [8.559, 7.947, 22.783], [9.53, 1.042, 24.497], [4.954, 8.268, 15.647], [0.191, 8.252, 17.064], [6.118, 1.044, 23.749], [8.316, 2.792, 24.843], [3.175, 8.042, 24.68], [7.008, 6.296, 23.124], [2.776, 2.75, 18.791], [7.531, 6.373, 20.967], [1.845, 9.788, 24.722], [4.091, 8.026, 22.822], [7.009, 2.793, 23.124], [1.753, 2.797, 20.848], [8.314, 6.286, 24.839], [8.445, 4.624, 22.728], [10.262, 3.353, 21.368], [7.198, 4.738, 18.988], [2.525, 6.339, 22.821], [9.532, 4.542, 24.484], [1.119, 4.453, 19.672], [6.612, 6.643, 18.774], [3.171, 1.04, 24.67], [0.094, 2.784, 23.78], [8.106, 8.116, 19.055], [7.008, 9.794, 23.127], [7.605, 2.868, 21.008], [5.044, 6.3, 22.289], [8.314, 9.788, 24.85], [0.093, 6.289, 23.783], [0.092, 9.788, 23.792], [6.118, 8.044, 23.751], [0.805, 4.537, 25.557], [4.11, 4.539, 22.851], [4.148, 1.075, 22.86], [7.165, 2.626, 18.876], [8.81, 4.659, 20.636], [3.863, 4.441, 17.886], [9.156, 3.329, 18.983], [9.53, 8.042, 24.492], [9.08, 7.982, 20.814], [3.173, 4.544, 24.669], [2.954, 7.988, 20.872], [3.235, 1.187, 20.853], [2.621, 9.764, 22.821], [0.767, 0.991, 21.692], [9.783, 3.597, 16.106], [6.905, 9.794, 19.377], [5.053, 9.797, 22.267], [0.805, 1.042, 25.566], [9.505, 1.585, 20.797], [5.869, 1.391, 12.6], [5.911, 0.613, 14.889], [7.647, 9.563, 21.219], [1.844, 2.789, 24.717], [0.804, 8.036, 25.564], [4.538, 6.094, 18.744], [1.872, 9.989, 20.923], [5.047, 4.564, 16.277], [3.08, 4.533, 21.051], [2.606, 2.778, 22.85], [2.815, 7.43, 16.895], [10.286, 5.595, 17.657], [0.132, 9.172, 20.392], [5.441, 8.361, 19.282], [1.037, 6.754, 16.96], [0.592, 1.762, 19.371], [3.984, 1.291, 18.836], [10.33, 2.088, 15.337], [3.273, 1.588, 12.703], [0.274, 10.31, 18.031], [0.821, 6.361, 15.116], [4.536, 2.56, 14.53], [3.94, 10.064, 13.911], [7.791, 9.098, 15.402], [6.464, 6.021, 14.502], [5.646, 0.895, 19.608], [2.901, 10.0, 19.051], [6.594, 10.022, 17.387], [3.981, 7.584, 12.874], [5.13, 2.962, 18.556], [5.46, 4.151, 14.553], [1.744, 6.917, 18.968], [6.468, 7.76, 15.087], [7.051, 3.532, 14.365], [8.347, 5.261, 16.051], [0.964, 1.69, 16.669], [7.246, 0.382, 15.966]]}, "structure_after_r2SCAN": {"cell_angstrom": [10.5, 10.5, 31.0], "elements": "O O Si O Si Si Si O O O O Si O O O O O O O Si O Si O Si O Si Si O O Si O Si O O O O O Si O O Si O Si Si O O Si O O O O Si Si O O O Si O Si O O O O O O O O Si O Si Si O O O O O Hf O O Hf Hf Hf O O Hf O O O O O Hf O O Hf Hf Hf Hf O O O O O Hf O Hf O O O Hf O O O O O O O Hf Hf Hf Hf Hf O Hf Hf O O O O O O Hf O O Hf O O O Hf O O Hf O O O O O O O W O W W O Na O O O O O O O O O O W O W O Na O W", "tags": "101011100100100101101010100100100100001110111010000001001110011101100010112121111111211222211212121111211221211222221111112121111111211112211111111111111111111111111111111", "positions_angstrom": [[2.769, 9.672, 11.668], [4.858, 1.587, 7.903], [4.95, 6.846, 9.787], [4.294, 5.002, 6.981], [9.938, 1.384, 11.147], [2.562, 0.78, 11.502], [3.096, 8.945, 13.08], [9.667, 4.363, 6.386], [8.791, 8.791, 8.529], [8.773, 1.22, 12.318], [9.619, 6.216, 8.049], [8.195, 3.984, 7.006], [4.072, 5.938, 10.812], [8.882, 0.385, 5.434], [7.023, 5.058, 6.65], [9.884, 2.903, 10.585], [2.601, 3.229, 6.17], [0.964, 1.025, 11.455], [7.299, 2.557, 10.737], [2.325, 1.642, 6.27], [1.652, 8.328, 13.616], [7.65, 1.052, 6.28], [0.608, 2.465, 13.838], [9.894, 7.629, 8.785], [6.388, 8.499, 13.279], [5.708, 5.776, 7.238], [1.197, 8.036, 6.51], [10.1, 6.531, 12.826], [0.794, 8.129, 8.107], [0.125, 5.529, 6.955], [5.716, 7.972, 10.648], [8.999, 10.402, 8.535], [2.305, 1.253, 7.874], [2.098, 5.853, 12.75], [0.942, 1.291, 5.528], [7.701, 0.554, 7.832], [5.988, 5.991, 8.826], [3.509, 1.893, 8.78], [7.031, 10.134, 11.22], [8.056, 7.612, 11.63], [3.656, 6.086, 12.364], [0.524, 9.231, 5.657], [6.787, 8.594, 11.696], [4.581, 1.115, 13.602], [9.031, 0.82, 15.256], [8.339, 3.732, 8.603], [1.038, 6.8, 13.552], [3.242, 3.494, 8.79], [4.696, 9.592, 7.346], [5.389, 7.23, 6.576], [7.774, 2.646, 6.227], [4.857, 0.524, 6.645], [4.173, 8.086, 7.254], [8.579, 5.096, 10.967], [3.883, 7.493, 8.748], [3.593, 0.827, 5.661], [8.473, 3.623, 10.219], [4.097, 0.827, 17.202], [9.223, 6.538, 11.439], [1.544, 5.079, 7.615], [6.196, 0.616, 5.747], [2.094, 4.68, 17.092], [3.41, 1.224, 10.206], [10.172, 7.221, 10.319], [0.556, 6.672, 5.889], [9.364, 0.386, 10.006], [4.531, 4.946, 13.134], [10.387, 0.167, 6.014], [2.803, 8.039, 6.393], [2.924, 4.26, 7.385], [7.214, 1.203, 11.715], [10.269, 0.291, 7.625], [5.087, 2.804, 22.295], [8.543, 1.094, 22.699], [6.119, 4.551, 23.739], [8.297, 0.854, 19.265], [1.844, 6.297, 24.716], [10.196, 6.269, 20.915], [6.955, 6.966, 16.83], [1.734, 6.094, 20.782], [0.524, 3.542, 17.997], [3.498, 7.991, 18.718], [7.335, 1.99, 16.923], [8.559, 7.958, 22.784], [9.529, 1.048, 24.493], [4.929, 8.242, 15.614], [0.19, 8.243, 17.083], [6.117, 1.05, 23.746], [8.315, 2.798, 24.84], [3.174, 8.049, 24.677], [7.007, 6.303, 23.12], [2.784, 2.743, 18.766], [7.525, 6.38, 20.979], [1.844, 9.794, 24.719], [4.092, 8.032, 22.824], [7.007, 2.799, 23.121], [1.749, 2.801, 20.851], [8.313, 6.293, 24.836], [8.446, 4.631, 22.731], [10.269, 3.367, 21.37], [7.211, 4.758, 18.976], [2.52, 6.348, 22.815], [9.531, 4.549, 24.481], [1.126, 4.45, 19.667], [6.623, 6.658, 18.737], [3.17, 1.046, 24.667], [0.092, 2.79, 23.777], [8.11, 8.119, 19.057], [7.007, 9.8, 23.124], [7.604, 2.88, 21.009], [5.042, 6.307, 22.292], [8.312, 9.794, 24.846], [0.092, 6.296, 23.78], [0.091, 9.794, 23.789], [6.116, 8.05, 23.748], [0.804, 4.544, 25.553], [4.107, 4.544, 22.847], [4.148, 1.083, 22.862], [7.168, 2.648, 18.852], [8.803, 4.668, 20.638], [3.879, 4.448, 17.889], [9.167, 3.334, 19.006], [9.529, 8.049, 24.489], [9.07, 7.984, 20.815], [3.172, 4.55, 24.665], [2.964, 7.996, 20.862], [3.24, 1.189, 20.854], [2.617, 9.769, 22.82], [0.76, 0.996, 21.684], [9.765, 3.617, 16.099], [6.923, 9.804, 19.361], [5.054, 9.803, 22.267], [0.804, 1.049, 25.562], [9.499, 1.604, 20.786], [5.864, 1.387, 12.581], [5.909, 0.637, 14.887], [7.647, 9.57, 21.215], [1.843, 2.796, 24.714], [0.803, 8.043, 25.561], [4.558, 6.108, 18.722], [1.87, 9.992, 20.927], [5.048, 4.549, 16.272], [3.081, 4.538, 21.046], [2.61, 2.784, 22.852], [2.818, 7.472, 16.905], [10.291, 5.595, 17.651], [0.139, 9.152, 20.419], [5.448, 8.385, 19.24], [1.055, 6.754, 16.971], [0.6, 1.772, 19.368], [3.976, 1.285, 18.833], [10.336, 2.125, 15.32], [3.265, 1.581, 12.701], [0.362, 10.337, 17.976], [0.835, 6.369, 15.122], [4.532, 2.575, 14.507], [3.937, 10.073, 13.92], [7.778, 9.118, 15.368], [6.451, 6.023, 14.498], [5.635, 0.881, 19.592], [2.885, 10.02, 19.039], [6.626, 10.041, 17.374], [3.979, 7.592, 12.87], [5.13, 2.984, 18.597], [5.466, 4.158, 14.538], [1.76, 6.898, 18.962], [6.452, 7.771, 15.059], [7.052, 3.532, 14.322], [8.413, 5.344, 15.948], [0.988, 1.742, 16.64], [7.26, 0.395, 15.944]]}, "run_times": ["melt and quench of 2 cells with the learned potential PET-MAD, 64 runs (171 atoms): 2,325 to 6,696 s each on 4 vCPUs (AMD EPYC, Intel Xeon).", "r²SCAN relaxation, 127 runs (171 atoms): 141 to 1,203 s each on 16 vCPUs (AMD EPYC, Intel Xeon).", "HSE06 single point, 4 runs (171 atoms): 728 to 1,085 s each on 16 vCPUs (AMD EPYC, Intel Xeon)."]}